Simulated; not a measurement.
{"formula": "AgReCl4", "space_group": "P-1", "property": "electric field gradients and quadrupole couplings", "method": {"name": "r²SCAN+rVV10", "program": "dft", "known_error": "In our tests on 74 crystals, none a known magnet or with a U, 83 quadrupole couplings lay typically 10% from the measured ones, but small ones can be far off, and in four salts with nearly degenerate d orbitals Fe's Mössbauer splittings were mostly 1.6 to 3 times too large."}, "notes": ["The gradients are for atoms at rest. Vzz is the tensor's principal value of largest size. A coupling is the size of eQVzz/h, for the isotope's tabulated quadrupole moment Q (Stone, IAEA, INDC(NDS)-0833, 2021). A site's number counts its element's sites in the structure's order. The gradients are calculated with harder PAW data than usual, which can change the gradients at elements other than Re by about a tenth.", "Spin–orbit coupling is left out, which can move the gradients at and beside Re. In our tests it moved some heavy elements' by next to nothing, and Bi's in Bi₂Se₃ by over half.", "The gradients are those of the magnetic state, whose order, uneven filling of the orbitals or slight distortion can give a site a gradient or an asymmetry that the structure's symmetry forbids. Where it makes a site's atoms differ, the largest is given. An NQR line leaves out the hyperfine field of that order, which would split it.", "The remaining notes are on the crystal's structure and ground state.", "Without a U, the gap in r²SCAN+rVV10 of a compound with moments on an open d shell can be several times too narrow.", "The magnetic orders were compared without spin–orbit coupling, which is strong on Re, and can change which is lowest.", "r²SCAN+rVV10 can choose the wrong magnetic order, or give one to a crystal that really has none."], "caution": "The crystal's structure or ground state is in some doubt; see the notes after the results.", "values": {"sites": {"Ag": {"Vzz_1e21_V_per_m2": 5.29, "asymmetry": 0.42}, "Re": {"Vzz_1e21_V_per_m2": 52.1, "asymmetry": 0.17, "Vzz_axis": "towards a neighbouring Re", "isotope": "187Re", "quadrupole_coupling_size_MHz": 2442, "highest_NQR_line_MHz": 728}, "Cl1": {"Vzz_1e21_V_per_m2": 14.7, "asymmetry": 0.41, "isotope": "35Cl", "quadrupole_coupling_size_MHz": 29.1, "highest_NQR_line_MHz": 15.0}, "Cl2": {"Vzz_1e21_V_per_m2": 13.6, "asymmetry": 0.43, "isotope": "35Cl", "quadrupole_coupling_size_MHz": 26.8, "highest_NQR_line_MHz": 13.8}, "Cl3": {"Vzz_1e21_V_per_m2": 14.0, "asymmetry": 0.39, "isotope": "35Cl", "quadrupole_coupling_size_MHz": 27.7, "highest_NQR_line_MHz": 14.2}, "Cl4": {"Vzz_1e21_V_per_m2": 14.1, "asymmetry": 0.46, "isotope": "35Cl", "quadrupole_coupling_size_MHz": 27.9, "highest_NQR_line_MHz": 14.4}}}, "structure": {"cell": {"a": 6.961, "b": 7.783, "c": 6.545, "alpha": 65, "beta": 76.05, "gamma": 61.81}, "sites": [["Ag", "2i", 0.218, 0.0246, 0.6325], ["Re", "2i", 0.3365, 0.5113, 0.4914], ["Cl", "2i", 0.2005, 0.8072, 0.174], ["Cl", "2i", 0.1034, 0.7197, 0.7011], ["Cl", "2i", 0.4022, 0.3126, 0.2763], ["Cl", "2i", 0.314, 0.2297, 0.8034]], "relaxed_in": "r²SCAN+rVV10", "starting_structure": "a calculated one from the Alexandria database"}, "ground_state": {"method": "r²SCAN+rVV10", "program": "dft", "energy_above_hull_meV_per_atom": 38, "magnetic_order": "antiferromagnetic"}, "notes_on_the_results": {"notes": ["By Löwdin's projections, Re's d orbitals hold 5.52 electrons, and dxy + dx²−y² − (dxz + dyz)/2 − dz² is −0.22, with z along the axis of Vzz. These counts move charge from anions to cations, so they compare only between sites with like neighbours, and to about 0.03 electron. A positive imbalance makes Vzz more positive, but uneven p orbitals, which aren't counted, often outweigh it.", "The remaining notes are on the crystal's structure and ground state.", "The crystal's relaxation moved far from the starting structure."]}, "run_times": {"this_property": ["r²SCAN+rVV10 single point with electric field gradients (12 atoms, 150 k-points, spin-polarised, 800 eV cutoff): 4.0 min on 16 vCPUs (Intel Xeon).", "r²SCAN+rVV10 single point (12 atoms, 150 k-points, spin-polarised): 2.1 min on 16 vCPUs (Intel Xeon).", "Together these used 98 vCPU-minutes."]}}